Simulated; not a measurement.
{"formula": "Ba2LuSbO6", "space_group": "Fm-3m", "property": "Bader charges", "method": {"name": "r²SCAN, with Bader's analysis of the density", "program": "our DFT code", "known_error": "In our tests on over 100 crystals, our DFT code's and VASP's mean charges of an element differed by 0.01 e in the median, and by about 0.3 e at most, in perchlorates, where our DFT code's match a calculation with all the electrons."}, "notes": ["A Bader charge is not an oxidation state: in a salt it's usually smaller, and in an alloy it also counts how the atoms share the space.", "Our own script averages the atoms' charges, and gives any maximum of the density on a bond between two like atoms of a non-metal or metalloid to those atoms.", "The values leave out spin–orbit coupling.", "The remaining notes are on the crystal's structure and ground state.", "The gap in r²SCAN is typically 20 to 30% too narrow, by our tests."], "caution": "The crystal's structure or ground state is in some doubt; see the notes after the results.", "structure": {"cell": {"a": 8.365}, "sites": [["Ba", "8c", 0.25, 0.25, 0.25], ["Lu", "4a", 0, 0, 0], ["Sb", "4b", 0.5, 0.5, 0.5], ["O", "24e", 0.2617, 0, 0]], "relaxed_in": "r²SCAN", "starting_structure": "a calculated one from the Materials Project"}, "values": {"mean_charges_e": {"Ba": 1.58, "Lu": 2.19, "Sb": 3.05, "O": -1.4}, "mean_basin_volumes_Å3": {"Ba": 22.4, "Lu": 11.3, "Sb": 8.7, "O": 13.6}}, "ground_state": {"method": "r²SCAN", "program": "our DFT code", "energy_above_hull_meV_per_atom": 0, "magnetic_order": "none"}, "notes_on_the_results": {"notes": ["The remaining notes are on the crystal's structure and ground state.", "Learned potentials relaxed some other structures of this formula and put them higher, and DFT didn't calculate them, so one may still be lower."]}, "run_times": {"this_property": ["Our DFT code, r²SCAN single point with Bader charges (10 atoms, 7×7×7 k-mesh): 10 s on 4 vCPUs (AMD EPYC)."]}}